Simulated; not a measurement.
{"formula": "BaAl2O4", "space_group": "P6_322", "property": "surface energy and band edges", "of": {"face": "(1 0 -1 0)", "terminations": ["Ba2O2, with Al2O at 1.50 Å beneath it as cut", "Al2O, with 2 O at 0.09 Å beneath it as cut"]}, "method": {"name": "r²SCAN on a slab, with HSE06 for the band edges that are marked so", "program": "dft", "known_error": "In our tests on ten faces, ionisation energies were on average 0.4 eV off in HSE06 and 0.8 in r²SCAN, and up to 1.1 and 1.7 too low (MgO), and seven faces' affinities 0.3 and 0.4 eV off on average, and up to 0.9 and 1.2; the surface energy is untested."}, "notes": ["The band edges are the crystal's own, and leave out the face's states in the gap, which either side may hold.", "The cut breaks 15.1 Ba–O (2.89 to 3.00 Å) and 4.3 Al–O (1.75 Å) bonds per nm², for the two new faces together.", "The slab's two sides differ, so its energy and stress are their means, and any pair of numbers is in the order of the terminations.", "The slab is bare and stoichiometric. A learned potential (PET-OMat) chose its cut and starting positions, from which r²SCAN relaxed it, with its middle held. A reconstruction may have been missed.", "The remaining notes are on the crystal's structure and ground state.", "The gap in r²SCAN is typically 20 to 30% too narrow, by our tests."], "values": {"mean_surface_energy_J_per_m2": 1.34, "ionisation_energy_eV": [5.1, 6.94], "electron_affinity_eV": [0.56, 2.4], "ionisation_energy_hse06_eV": [5.84, 7.71], "electron_affinity_hse06_eV": [0.23, 2.11], "filled_surface_states_above_valence_top_eV": 0.91, "empty_surface_states_below_conduction_bottom_eV": 0.21, "mean_tensile_surface_stress_averaged_over_directions_N_per_m": 0.2, "outer_atoms_move_out_from_slab_middle_A": [{"O": -0.06, "Ba": {"least": -0.32, "greatest": -0.18}}, {"Al": -0.29, "O": -0.03}]}, "structure": {"cell": {"a": 5.203, "c": 8.894}, "sites": [["Ba", "2b", 0, 0, 0.25], ["Al", "4f", "1/3", "2/3", 0.0541], ["O", "2c", "1/3", "2/3", 0.25], ["O", "6g", 0.6463, 0, 0]], "relaxed_in": "r²SCAN", "starting_structure": "a calculated one from the Materials Project", "slab": {"atoms": 70, "thickness_A": 22.5, "surface_cell": {"a": 5.2, "b": 8.89, "gamma": 90.0}}}, "ground_state": {"method": "r²SCAN", "program": "dft", "energy_above_hull_meV_per_atom": 0, "magnetic_order": "none"}, "run_times": {"this_property": ["The learned potential PET-OMat, screening and relaxations of candidate slabs, 3 runs (at most 128 atoms): from 2.0 min (1 face) to 13 min (14 faces) on 16 vCPUs, summing to 18 min.", "r²SCAN single point, 15 runs: from 9 s (42 atoms, 16 k-points, cell with vacuum) to 9.0 min (140 atoms, 4 k-points, cell with vacuum) on 16 vCPUs, summing to 33 min.", "r²SCAN single point, 8 runs: from 7 s (14 atoms, 48 k-points) to 40 s (42 atoms, 6 k-points, cell with vacuum) on 4 vCPUs, summing to 2.5 min.", "r²SCAN single point (140 atoms, 36 k-points, cell with vacuum): 8.2 min on 32 vCPUs (AMD EPYC).", "r²SCAN relaxation in a fixed cell, 8 runs (cell with vacuum): from 25 s (28 atoms, 16 k-points, 5 steps) to 27 min (140 atoms, 4 k-points, 21 steps) on 16 vCPUs (AMD EPYC), summing to 64 min.", "r²SCAN single point with band energies, 4 runs (cell with vacuum): from 19 s (42 atoms, 16 k-points, bands at 14 k-points) to 19 min (140 atoms, 4 k-points, bands at 14 k-points) on 16 vCPUs, summing to 35 min.", "r²SCAN single point with band energies (14 atoms, 48 k-points, bands at 1 k-point): 7 s on 4 vCPUs (Intel Xeon).", "HSE06 single point with band energies (14 atoms, 48 k-points, bands at 3 k-points): 83 s on 16 vCPUs (Intel Xeon).", "HSE06 single point, 2 runs (cell with vacuum): 3.0 min (28 atoms, 9 k-points) and 9.3 min (42 atoms, 6 k-points) on 16 vCPUs.", "HSE06 single point (84 atoms, 3 k-points, cell with vacuum): 9.0 min on 32 vCPUs (AMD EPYC).", "Together these used 53 vCPU-hours.", "These runs were for 5 cuts of its faces together."]}}